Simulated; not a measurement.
{"formula": "Ca3Al2O6", "space_group": "I4/mmm", "property": "point defect", "of": {"defect": "Cl on O's site", "site": ["O", "4e", 0, 0, 0.3031]}, "method": {"name": "r²SCAN supercell at one k-point, searched from several starting structures in PBEsol, corrected for its size, and set against HSE06's band edges", "program": "VASP 6.6.1, with our DFT code for the band edges and the permittivity, and pydefect 0.10.1 for the correction"}, "notes": ["Charges from +1 to −1 were calculated, in a supercell of 99 atoms whose images lie 11.0 Å apart. There, at one mean-value k-point, away from Γ, VASP relaxed eleven defect structures with PBEsol, and then, with r²SCAN, the best at each charge that the defect held. A relaxation stops, often at its first step in the second functional, once it is predicted to gain under 4 meV more in the first or 8 meV in the second, and that gain is counted. One that runs out of steps may have up to 50 meV left. The size correction (after Kumagai and Oba) uses a static permittivity of 12.1 to 17.3 by axis. Of two sites it is on the one that is lowest at a charge of +1, by 1.54 eV in PBEsol. Its other charges were started only there, and on another site its levels may differ.", "The remaining notes are on the crystal's structure and ground state.", "The gap in r²SCAN is typically 20 to 30% too narrow, by our tests."], "caution": "Some of these results are doubtful; see the notes after them.", "values": {"host_band_gap_eV": 4.21, "stable_charges": [1, 0, -1], "transition_levels": [{"charges": "+1/0", "above_valence_band_eV": 3.08, "below_conduction_band_eV": 1.13}, {"charges": "0/-1", "above_valence_band_eV": 3.59, "below_conduction_band_eV": 0.62}], "formation_energy_with_fermi_level_at_valence_band_top_eV": {"+1": -0.06, "0": 3.02, "-1": 6.61}, "formation_energy_with_fermi_level_in_mid_gap_eV": 2.04, "growth_for_these_energies": {"favours_the_defect": "most", "chemical_potentials_from_elements_at_0_K_eV": {"Cl": -4.53, "O": -5.56}, "in_equilibrium_with": ["the phases into which the crystal would decompose, in its place", "solid CaO from the Materials Project", "solid Ca₂Al₂O₅ from the Materials Project", "solid CaAl₂ from the Materials Project", "solid Ca₆Al₇O₁₆Cl from the Materials Project"]}, "unpaired_electrons": {"+1": 0, "0": 1, "-1": 0}, "capture_of_a_carrier": {"charge_before": 0, "captures": "hole", "zero_phonon_line_eV": 3.08, "relaxation_energy_eV": 1.46, "mean_phonon_energy_meV": 69, "huang_rhys_factor": 21.0, "classical_barrier_to_nonradiative_capture_eV": 0.45, "emission_peak_if_radiative_eV": 1.62, "emission_width_at_300_K_eV": 0.8}}, "structure": {"cell": {"a": 3.655, "c": 18.892}, "sites": [["Ca", "2a", 0, 0, 0], ["Ca", "4e", 0, 0, 0.1829], ["Al", "4e", 0, 0, 0.3975], ["O", "4e", 0, 0, 0.3031], ["O", "8g", 0, 0.5, 0.0832]], "relaxed_in": "r²SCAN", "starting_structure": "a calculated one from the Open Quantum Materials Database"}, "ground_state": {"method": "r²SCAN", "program": "our DFT code", "energy_above_hull_meV_per_atom": 42, "magnetic_order": "none"}, "notes_on_the_results": {"notes": ["Aligned by the mean electrostatic potential, HSE06's valence-band top lies 0.82 eV below r²SCAN's, and its conduction-band bottom 0.18 eV above r²SCAN's, whose gap is 3.21 eV with the supercell's settings. Unless it is said below, a deep level stays put while those edges move, so its depth changes by that edge's shift.", "At a charge of +1, it has 1 Al at 2.22 Å and 5 Ca at 2.51 to 2.79 Å, where O had 1 Al at 1.78 Å and 5 Ca at 2.27 to 2.60 Å. At a charge of 0, with one unpaired electron, it has 1 Al at 2.36 Å and 5 Ca at 2.52 to 2.76 Å, where O had 1 Al at 1.78 Å and 5 Ca at 2.27 to 2.60 Å. At a charge of −1, it has 5 Ca at 2.52 to 2.74 Å, 1 Al at 2.52 Å and 4 O at 2.90 Å, where O had 1 Al at 1.78 Å, 5 Ca at 2.27 to 2.60 Å and 4 O at 2.82 Å.", "These energies put the crystal 42 meV per atom above its competing phases of other formulas, so it is taken as level with them, which narrows the chemical potentials' range or fixes them.", "At a charge of 0 the defect can capture a hole from the valence-band top, which frees 3.08 eV. The atoms then move, by 1.8 amu^½ Å in mass-weighted distance, and give 1.46 eV to phonons, so the emission peaks at 1.62 eV. Of that relaxation, 0.32 eV is the correction for the cell's size, mostly for the ions' polarisation beyond it. The motion and its forces are only those within the cell. By the forces that set off that motion, the phonons' mean energy is 69 meV, and so the Huang–Rhys factor is 21. That makes the band 0.75 eV wide at half its height in the cold, and 0.80 eV at 300 K. The two states' parabolas cross 0.45 eV up, which is the classical barrier to capture without light. Any error in HSE06's gap passes into these energies. Stiff modes rule the phonons' mean energy, so the Huang–Rhys factor is a lower bound. In our tests in GaN, this method's emission peaks were 0.15 to 0.9 eV too low.", "Not every starting structure settled in the search for a distortion that traps an electron at a charge of +1, so a lower state at a charge of 0 may have been missed.", "Cl₂ and O₂ are taken as no richer than at 1000 K and 1 bar, and all else is at 0 K. With the Fermi level less than 0.06 eV above the valence-band top its energy is below zero, so it would form until it had pushed the Fermi level back. The supercell's shape and volume were held, and the strain around this Cl reaches its images, so the formation energies may be too high or too low.", "Only the nearest neighbours are listed, so longer bonds may be left out. HSE06 often makes so wide a gap too narrow, by a few tenths of an eV or, in the widest, by over 2 eV, so levels may lie further from one edge or both than is given, and one just inside the true gap may be missed. The edges' error also passes into the formation energies of charged states, and of those with a shallow or localised carrier."], "on_the_method": {"known_error": "Twenty donors' levels were 0.15 eV from measured ones on average, but the seven deeper than 0.1 eV were 0.4 off and the worst 1.4; formation energies were 0.5 eV off for Schottky and Frenkel pairs, nearly all in halides, and a like calculation of neutral oxygen vacancies was 0.8 eV off."}}, "run_times": {"this_property": ["Our DFT code, r²SCAN single point (11 atoms, 100 k-points): 6 s on 4 vCPUs (Intel Xeon Platinum 8488C).", "Our DFT code, HSE06 single point with band energies (11 atoms, 49 k-points, bands at 1 k-point): 10 s on 16 vCPUs (AMD EPYC).", "Our DFT code, r²SCAN single point with band energies (11 atoms, 144 k-points, bands at 4 k-points): 5 s on 4 vCPUs (Intel Xeon 6975P-C).", "Our DFT code, r²SCAN DFPT Γ-point phonons, permittivity and Born charges with their ground state (11 atoms, 100 k-points, further k-points of its own for the field's response): 15 s on 16 vCPUs (AMD EPYC).", "pydefect, finite-size charge corrections, 12 runs: 2 to 4 s each on 4 vCPUs (AMD EPYC), summing to 29 s.", "Its runs, timed or not, include those on the perfect crystal, and any on an element, but not those behind its hull of competing phases."]}}